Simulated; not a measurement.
{"formula": "YZn3N3", "space_group": "P6_3/mmc", "property": "point defect", "of": {"defect": "Zr on Y's site"}, "method": {"name": "r²SCAN supercell at one k-point, searched from several starting structures in PBEsol, corrected for its size, and set against HSE06's band edges", "program": "VASP 6.6.1, with our DFT code for the band edges and the permittivity, and pydefect 0.10.1 for the correction", "known_error": "Twenty donors' levels were 0.15 eV from measured ones on average, but the seven deeper than 0.1 eV were 0.4 off and the worst 1.4; formation energies were 0.5 eV off for Schottky and Frenkel pairs, nearly all in halides, and a like calculation of neutral oxygen vacancies was 0.8 eV off."}, "notes": ["Charges from +1 to −1 were calculated, in a supercell of 126 atoms whose images lie 10.2 Å apart. There, at one mean-value k-point, away from Γ, VASP relaxed ten defect structures with PBEsol, and then, with r²SCAN, the best at each charge that the defect held. A relaxation stops, often at its first step in the second functional, once it is predicted to gain under 4 meV more in the first or 8 meV in the second, and that gain is counted. One that runs out of steps may have up to 50 meV left. The size correction (after Kumagai and Oba) uses a static permittivity of 21 to 22 by axis.", "Only the nearest neighbours are listed, so longer bonds may be left out."], "caution": "Some of these results are doubtful; see the notes after them.", "values": {"host_band_gap_eV": 1.84, "stable_charges": [1, 0], "transition_levels": [{"charges": "+1/0", "above_valence_band_eV": 1.84, "below_conduction_band_eV": 0.01, "kind": "shallow donor"}], "formation_energy_with_fermi_level_at_valence_band_top_eV": {"+1": -0.59, "0": 1.25}, "formation_energy_with_fermi_level_in_mid_gap_eV": 0.33, "growth_for_these_energies": {"chemical_potentials_from_elements_at_0_K_eV": {"Zr": -4.05, "Y": -3.7}, "in_equilibrium_with": ["elemental Zn", "solid Y₂Zn₃N₄ from our own calculations", "solid ZnZrN₂ from the Materials Project"]}}, "structure": {"cell": {"a": 3.4, "c": 17.219}, "sites": [["Y", "2a", 0, 0, 0], ["Zn", "2c", "1/3", "2/3", 0.25], ["Zn", "4f", "1/3", "2/3", 0.6329], ["N", "2d", "1/3", "2/3", 0.75], ["N", "4f", "1/3", "2/3", 0.0802]], "relaxed_in": "r²SCAN", "starting_structure": "a guess, made by putting other elements into a structure that a learned potential had relaxed, and scaling its cell"}, "ground_state": {"method": "r²SCAN", "program": "our DFT code", "energy_above_hull_meV_per_atom": 0, "magnetic_order": "none"}, "notes_on_the_results": {"notes": ["Aligned by the mean electrostatic potential, HSE06's valence-band top lies 0.68 eV below r²SCAN's, and its conduction-band bottom 0.18 eV above r²SCAN's, whose gap is 0.98 eV with the supercell's settings. Unless it is said below, a deep level stays put while those edges move, so its depth changes by that edge's shift.", "The level (+1/0) is shallow: no deeper state of its electron was found by a search that began in PBEsol, and a hydrogen-like model with a calculated band mass of 0.18 free-electron masses binds it by under 0.01 eV.", "At a charge of +1, it has 6 N at 2.28 Å, where Y had 6 N at 2.40 Å.", "By these energies the crystal can't form from N₂ at 1000 K and 1 bar (−1.03 eV for N), so the growth that needs the least of that gas is taken, whether or not it is the best.", "Where Zr has a partly filled d or f shell, its levels are less sure, since r²SCAN misplaces such a shell. At a charge of −1 the extra electrons spread widely from each of the search's usual starting structures that settled in PBEsol, whose conduction band lies too low. So four distorted starting structures were relaxed again at a k-point where that band lies 0.38 eV higher. None gave a settled structure with those electrons localised in the gap. A DX centre isn't ruled out.", "With the Fermi level less than 0.59 eV above the valence-band top its energy is below zero, so it would form until it had pushed the Fermi level back.", "The remaining notes are on the crystal's structure and ground state.", "At its size, the gap in r²SCAN is typically 20 to 40% too narrow, by our tests, and can be under half the real one."]}, "run_times": {"this_property": ["Our DFT code, r²SCAN single point (14 atoms, 98 k-points): 8 s on 4 vCPUs (AMD EPYC).", "Our DFT code, HSE06 single point (14 atoms, 128 k-points): 29 s on 16 vCPUs (AMD EPYC).", "Our DFT code, r²SCAN single point with band energies (14 atoms, 162 k-points, bands at 4 k-points): 10 s on 4 vCPUs (AMD EPYC).", "Our DFT code, r²SCAN DFPT Γ-point phonons, permittivity and Born charges with their ground state (14 atoms, 162 k-points, 507-point k-mesh for the density and further k-points of its own for the field's response): 88 s on 16 vCPUs (AMD EPYC).", "pydefect, finite-size charge corrections, 13 runs: 2 to 5 s each on 4 vCPUs, summing to 40 s.", "Its runs, timed or not, include those on the perfect crystal, and any on an element, but not those behind its hull of competing phases."]}}